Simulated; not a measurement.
{"formula": "Rb2CoAuO4", "space_group": "Amm2", "property": "relaxed structure and formation energy", "method": {"name": "r²SCAN+U (U = 2.3 eV on Co)", "program": "our DFT code", "known_error": "On oxides and halides with a U in our tests, it missed measured formation enthalpies by 0.03 eV per atom and volumes by 1% on average. Its competing phases and elements may have used any of our builds. Put on one zero, their energies agreed within 0.13 meV per atom in nine of ten, but about one magnetic run in fifty ended in another state."}, "notes": ["A learned potential took the relaxation's first steps, and DFT finished it. No distortion of lower symmetry was looked for, except any that an order of spins or orbitals brings, so the crystal may be unstable against one.", "The values with spin–orbit coupling rest on a further run, with no atom moved and the spins started along c. All the others leave it out. In our tests on six compounds, our DFT code and VASP differed by 0.01 eV per atom on average in the coupling's effect on the formation energy.", "The hull is built from a list of measured and predicted phases of these elements, in the same method. Most of those were relaxed by a learned potential and then loosely by DFT, which in a few left the potential's cell as it was.", "The energies of the metals with a U, and of O₂, F₂ and Cl₂, each have a shift that is fitted to measured formation enthalpies.", "A label such as Rb1 counts that element's sites, in the structure's order.", "The formation energy is relative to bcc Rb, Co's fitted energy, fcc Au and O₂'s fitted energy.", "Our list of phases has no other structure of this formula, so none was compared.", "Its gap is called direct or indirect in the zone of the magnetic cell, which is twice as large as the crystal's primitive cell and folds its bands.", "In our tests on oxides, the gap in r²SCAN with a U missed measured ones by 0.5 eV on average, and was about as often too wide as too narrow.", "r²SCAN+U can choose the wrong magnetic order, or give one to a crystal that really has none."], "caution": "Some of these results are doubtful; see the notes after them.", "values": {"formation_energy_eV_per_atom": -1.183, "energy_above_hull_meV_per_atom": 0, "band_gap_eV": 2.55, "gap_is_direct": true, "least_direct_gap_eV": 2.55, "density_g_per_cm3": 4.93, "volume_Å3_per_atom": 20.68, "magnetic_order": "antiferromagnetic", "kind_of_order_is_decided_in_this_method": true, "net_moment_μB_per_formula_unit": 0.0, "formation_energy_with_spin_orbit_eV_per_atom": -1.195, "band_gap_with_spin_orbit_eV": 2.47, "dimensions_of_bonding": 3, "is_polar": true, "nearest_neighbours_Å": {"Co–O": 1.83, "Au–O": 2.0, "Rb–O": 2.78}, "neighbours": {"Rb1": "6 O (2 at 2.78 and 4 at 2.93 Å)", "Rb2": "6 O (2 at 2.87 and 4 at 3.04 Å)", "Co": "4 O (2 at 1.83 and 2 at 1.84 Å) [CoO₄ square, angles 87 to 95°]", "Au": "4 O at 2.00 Å [AuO₄ square, angles 78 to 104°]", "O1": "1 Co at 1.83 Å, 1 Au at 2.00 Å (Co–O–Au 97°) and 3 Rb (1 at 2.87 and 2 at 2.93 Å)", "O2": "1 Co at 1.84 Å, 1 Au at 2.00 Å (Co–O–Au 97°) and 3 Rb (1 at 2.78 and 2 at 3.04 Å)"}, "shortest_distances_of_other_pairs_Å": {"Co–Au": 2.88, "Rb–Co": 3.38, "Rb–Au": 3.4, "Rb–Rb": 3.93}, "lowest_mixture_of_other_formulas": [{"formula": "RbAuO2", "space_group": "Cmcm", "share_of_atoms": 0.357, "formation_energy_eV_per_atom": -0.964, "structure_is_from": "the Materials Project"}, {"formula": "Rb3Co5O10", "space_group": "P1", "share_of_atoms": 0.321, "formation_energy_eV_per_atom": -1.337, "structure_is_from": "our own calculations"}, {"formula": "Rb2CoO3", "space_group": "Cmce", "share_of_atoms": 0.214, "formation_energy_eV_per_atom": -1.4, "structure_is_from": "Alexandria"}, {"formula": "RbAuO", "space_group": "I4/mmm", "share_of_atoms": 0.107, "formation_energy_eV_per_atom": -0.985, "structure_is_from": "the Materials Project"}], "energy_above_that_mixture_meV_per_atom": -3}, "structure": {"cell": {"a": 5.769, "b": 4.718, "c": 12.159}, "sites": [["Rb", "2a", 0, 0, 0], ["Rb", "2b", 0.5, 0, 0.3963], ["Co", "2a", 0, 0, 0.6992], ["Au", "2b", 0.5, 0, 0.6947], ["O", "4c", 0.2264, 0, 0.5934], ["O", "4c", 0.2352, 0, 0.8008]], "relaxed_in": "r²SCAN+U (U = 2.3 eV on Co)", "before_relaxation": {"source": "a calculated one from the Open Quantum Materials Database", "space_group": "Amm2", "cell": {"a": 5.818, "b": 4.615, "c": 12.035}, "sites": [["Rb", "2a", 0, 0, 0], ["Rb", "2b", 0.5, 0, 0.3954], ["Co", "2a", 0, 0, 0.6986], ["Au", "2b", 0.5, 0, 0.6934], ["O", "4c", 0.2245, 0, 0.5908], ["O", "4c", 0.2337, 0, 0.8016]]}}, "notes_on_the_results": {"notes": ["Through its 4 O, Co shares edges with 2 Au. Through its 4 O, Au shares edges with 2 Co. That count leaves out Rb.", "Occupations of the d shells' natural orbitals, out of 1 for each spin, with U = 2.3 eV on Co: Co, majority 1.00 × 3, 0.96, 0.54 and minority 0.99, 0.95, 0.36, 0.17 × 2.", "The electrons with a U may settle in several states, and this is the lowest that a search found in this cell."]}, "run_times": {"relaxation_and_ground_state": ["The learned potential PET-OMat, first guess at the structure, which DFT may not use (8 atoms): 8 s on 4 vCPUs (Intel Xeon).", "Our DFT code, r²SCAN+U single point, 20 runs (spin-polarised): from 14 s (8 atoms, 72 k-points, light settings) to 36 s (8 atoms, 216 k-points) on 4 vCPUs (Intel Xeon), summing to 7.5 min.", "Our DFT code, r²SCAN+U single point, 4 runs (16 atoms, spin-polarised): from 13 s (96 k-points, light settings) to 39 s (150 k-points) on 16 vCPUs, summing to 88 s.", "Our DFT code, r²SCAN+U search for the lowest filling of the orbitals, 3 runs (spin-polarised, light settings): from 10 s (16 atoms, 12 k-points) to 35 s (8 atoms, 3×3×3 k-mesh) on 4 vCPUs (Intel Xeon), summing to 75 s.", "Our DFT code, r²SCAN+U relaxation (8 atoms, 48 k-points, spin-polarised, 6 steps): 36 s on 4 vCPUs (Intel Xeon).", "Our DFT code, r²SCAN+U relaxation, 2 runs (8 atoms, spin-polarised): 8 s (96 k-points, 7 steps) and 17 s (120 k-points, 2 steps) on 16 vCPUs (AMD EPYC).", "Our DFT code, r²SCAN+U single point (8 atoms, 72 k-points, light settings): 12 s on 4 vCPUs (Intel Xeon).", "Our DFT code, r²SCAN+U single point with band energies, 4 runs (16 atoms, spin-polarised): from 12 s (3×3×3 k-mesh, bands at 14 k-points) to 74 s (150 k-points, bands at 90 k-points) on 16 vCPUs, summing to 2.5 min.", "Our DFT code, r²SCAN+U+SOC single point with band energies (16 atoms, 3×3×3 k-mesh, bands at 14 k-points): 13 s on 16 vCPUs (AMD EPYC).", "Together these used 1.9 vCPU-hours."]}}